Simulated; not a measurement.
{"formula": "MnV3O8", "space_group": "Cm", "property": "lattice thermal conductivity", "of": {"temperature_K": 300}, "method": {"name": "the phonons' Boltzmann equation with three-phonon, four-phonon and isotope scattering but none by electrons or spins, and wave-like tunnelling between branches, on forces from r²SCAN+U", "program": "The DFT code, phono3py 4.13 and FourPhonon 1.3, with our own scripts for the force constants", "known_error": "In our test on six metals, against the lattice's part in published calculations that have the electrons' scattering, three came within 15% and three were about 2 to 4 times too high, and four carbides and nitrides that we checked for their high values were 4 to 9 times too high."}, "notes": ["The crystal is taken as perfectly ordered, and any mixing of its elements on one kind of site, as in a solid solution, would usually lower the conductivity, and greatly if their masses differ widely.", "The conductivity is a mean over directions, for the perfect lattice as it is at 0 K, whether or not that survives to this temperature.", "The force constants were fitted to the forces in 142 randomly displaced supercells, without the long-range forces of Born charges, which need a gap.", "The forces are those of the ferromagnetic state that was calculated, at 0 K. Heat that the spins carry is left out, and so is their scattering of phonons. That scattering would lower the lattice's part, above all where the spins are disordered.", "The strongest bonds set the cubic forces' share, which says little of a loosely held atom.", "The carriers' medians are weighted by the heat that each mode carries, and that of the free path needn't be the product of the other two. These medians follow whichever modes still carry the heat, so more scattering can raise them.", "Branches are counted from the lowest at each wavevector.", "The phonons' mesh has 910 wavevectors, and a listed mode's share of the heat is that of all its equivalent wavevectors together. The modes nearest Γ also stand for the longer waves that the mesh misses, so their shares, and those of the lowest frequencies, depend on the mesh.", "Tunnelling between branches is in the conductivity, and is left out of the shares of the heat and of the medians.", "An element's sites are numbered in the order in which the structure lists them.", "The heat capacity and the diffusivity too are the vibrations' alone.", "The supercells' electrons are smeared by 0.2 eV, which weakens any anomaly that comes from the Fermi surface.", "Wavevectors q are in the reciprocal axes of the conventional cell.", "The remaining notes are on the crystal's structure and ground state.", "r²SCAN+U can choose the wrong magnetic order, or give one to a crystal that really has none."], "caution": "Some of these results are doubtful; see the notes after them.", "structure": {"cell": {"a": 11.831, "b": 3.731, "c": 6.534, "beta": 106.17}, "sites": [["Mn", "2a", 0, 0, 0], ["V", "2a", 0.1096, 0, 0.5815], ["V", "2a", 0.3046, 0, 0.0116], ["V", "2a", 0.4094, 0, 0.5826], ["O", "2a", 0.0843, 0, 0.326], ["O", "2a", 0.1566, 0, 0.9528], ["O", "2a", 0.2654, 0, 0.6761], ["O", "2a", 0.3498, 0, 0.3192], ["O", "2a", 0.4662, 0, 0.9521], ["O", "2a", 0.5779, 0, 0.615], ["O", "2a", 0.839, 0, 0.0175], ["O", "2a", 0.9507, 0, 0.6398]], "relaxed_in": "r²SCAN+U (U = 1.7 eV on Mn and 1 eV on V)", "starting_structure": "a calculated one from the Alexandria database"}, "values": {"conductivity_W_per_m_K": 4.6, "conductivity_by_axis_W_per_m_K": {"a": 4.4, "b": 5.8, "c": 3.4}, "principal_conductivities_W_per_m_K": [3.4, 4.6, 5.8], "isotopically_pure_conductivity_W_per_m_K": 4.6, "conductivity_in_100_nm_grains_W_per_m_K": 3.3, "conductivity_by_axis_within_one_100_nm_grain_W_per_m_K": {"a": 3.1, "b": 4.4, "c": 2.2}, "frequency_below_which_heat_is_carried_in_100_nm_grains_cm-1": {"50%": 83, "90%": 299}, "percent_of_heat_by_the_lowest_three_branches_in_100_nm_grains": 69, "lattice_thermal_diffusivity_mm2_per_s": 1.7, "isochoric_heat_capacity_MJ_per_m3_K": 2.7, "heat_carriers": {"median_free_path_nm": 28, "median_speed_km_per_s": 3.4, "median_lifetime_ps": 6.5, "percent_of_heat_capacity_that_carries_half_the_heat": 0.54}, "frequency_below_which_heat_is_carried_cm-1": {"50%": 68, "90%": 239}, "percent_of_heat_by_frequency_cm-1": {"0 to 50": 36, "50 to 100": 36, "100 to 150": 9, "150 to 200": 6, "200 to 250": 3, "250 to 300": 3, "300 to 350": 2, "over 350": 4}, "percent_of_heat_by_branch": {"1": 36, "2": 27, "3": 16, "4": 2, "5": 2, "6": 3, "7 to 36": 14}, "modes_that_carry_the_most_heat": [{"branch": 1, "at": "q = (1/5, 0, 0)", "equivalent_wavevectors": 2, "frequency_cm-1": 21, "speed_km_per_s": 3.5, "lifetime_ps": 140, "percent_of_heat": 4.3}, {"branch": 1, "at": "q = (0, 0, 1/7)", "equivalent_wavevectors": 2, "frequency_cm-1": 26, "speed_km_per_s": 3.3, "lifetime_ps": 91, "percent_of_heat": 3.3}, {"branch": 2, "at": "q = (0, 1/13, 0)", "equivalent_wavevectors": 2, "frequency_cm-1": 23, "speed_km_per_s": 3.4, "lifetime_ps": 85, "percent_of_heat": 3.1}, {"branch": 1, "at": "q = (0, 1/13, 0)", "equivalent_wavevectors": 2, "frequency_cm-1": 22, "speed_km_per_s": 3.9, "lifetime_ps": 60, "percent_of_heat": 2.8}, {"branch": 1, "at": "q = (1/5, 0, −1/7)", "equivalent_wavevectors": 2, "frequency_cm-1": 28, "speed_km_per_s": 3.4, "lifetime_ps": 76, "percent_of_heat": 2.7}, {"branch": 2, "at": "q = (0, 0, 1/7)", "equivalent_wavevectors": 2, "frequency_cm-1": 26, "speed_km_per_s": 3.4, "lifetime_ps": 67, "percent_of_heat": 2.5}, {"branch": 3, "at": "q = (1/5, 0, 0)", "equivalent_wavevectors": 2, "frequency_cm-1": 45, "speed_km_per_s": 7.5, "lifetime_ps": 15, "percent_of_heat": 2.1}, {"branch": 1, "at": "q = (1/5, 1/13, 0)", "equivalent_wavevectors": 4, "frequency_cm-1": 31, "speed_km_per_s": 3.7, "lifetime_ps": 26, "percent_of_heat": 1.8}], "heat_capacity_weighted_anharmonic_linewidth_percent_of_frequency": 3.3, "cubic_forces_at_classical_thermal_displacements_percent_of_harmonic": 18, "four_phonon_percent_of_heat_carrying_phonons_scattering": 8, "tunnelling_percent_of_conductivity": 12}, "ground_state": {"method": "r²SCAN+U", "program": "dft", "energy_above_hull_meV_per_atom": 47, "magnetic_order": "ferromagnetic", "kind_of_order_is_decided_in_this_method": false}, "notes_on_the_results": {"notes": ["The direction of the lowest principal value lies 4° from c.", "In r²SCAN+U the crystal has no gap, or one of under 0.1 eV. Heat that electrons carry, which is most of a good metal's, is left out, and so is their scattering of phonons. In our test, InAs, InSb and black phosphorus, whose calculated gaps are under 0.1 eV, came within 13% of their measured conductivities. Cu, TiC and θ-TaN came within 15% of the lattice's part in published calculations that have that scattering, but W was 4 times as high. Al was about 2 to 3.5 times as high as published even without it. TiN, HfN, TaC and NbC, which were checked for their high values, were 4 to 9 times as high as published lattice parts.", "The conductivity would be 8% higher without four-phonon scattering, and unchanged in the relaxation-time approximation.", "Our own correction for the longest sound waves, which phono3py's mesh samples poorly, gives 14% of the conductivity.", "The grains' walls are taken to scatter every phonon. The conductivity in grains includes 0.56 W/(m K) of tunnelling, which was calculated again with the walls' scattering added to the modes' widths. The values by axis within one grain include tunnelling.", "Tunnelling isn't calculated again for the mean values without four-phonon scattering and with one isotope of each element, but is held at 0.56 W/(m K).", "By the fitted force constants, the lowest optical mode at Γ is 126 cm⁻¹, moving the atoms mostly along b, with 69% of its kinetic energy on V (50% on V1 and 18% on V2), 18% on O and 13% on Mn; and the lowest mode of the waves that double the cell, at q = (0, 0, 1/2), is 66 cm⁻¹, moving the atoms mostly along a, with 48% of its kinetic energy on V (17% on V1 and 16% on V3), 33% on O and 19% on Mn. A mode can be low because its atoms are heavy, so these shares needn't show which atom is held most loosely.", "A separate calculation of its harmonic spectrum, by frozen waves, found no imaginary mode at its own wavevectors.", "The remaining notes are on the crystal's structure and ground state.", "The magnetic order is undecided, since the lowest states are too close to rank with confidence.", "The crystal comes out as a metal with its U, which suits insulators: a U favours moments, and an order of charges or orbitals that would open a gap can be missed."]}, "run_times": {"this_property": ["Drawing of randomly displaced supercells: 2 s on 4 vCPUs (Intel Xeon).", "r²SCAN+U single point, 146 runs (spin-polarised): from 40 s (36 atoms, 48 k-points) to 22 min (60 atoms, 72 k-points) on 16 vCPUs, summing to 4.1 h.", "phono3py and FourPhonon, phonon Boltzmann transport with three-phonon scattering and randomly sampled four-phonon processes, after a fit of force constants to given forces (12 atoms, 910 three-phonon q-points): 7.3 min on 16 vCPUs (Intel Xeon).", "Together these used 67 vCPU-hours."]}}